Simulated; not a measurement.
{"formula": "La2Ag2O2TeS", "space_group": "P4mm", "property": "piezoelectric response", "method": {"name": "r²SCAN, from the Berry phases and stresses of strained cells, the Born charges and the vibrations at Γ, at 0 K", "program": "dft", "known_error": "In our tests of r²SCAN on three crystals like wurtzite, d₃₃ was 2 to 20% from the measured one, and a soft crystal's coefficients, or those whose electrons' and atoms' parts largely cancel, can be much further off."}, "notes": ["The coefficients are the independent ones of one domain, in Voigt's notation, with x along a and y in the plane of a and b. e is for a held strain, and d for a free crystal. Both change sign in the inverted crystal.", "The values leave out spin–orbit coupling.", "The remaining notes are on the crystal's structure and ground state.", "r²SCAN puts Cu's and Ag's filled d levels too high, so such a compound's gap is typically 0.6 to 1.1 eV too narrow, and can close.", "With spin–orbit coupling a gap in r²SCAN is usually too narrow, so it needn't be nearer the real one than the gap without."], "caution": "Some of these results are doubtful; see the notes after them.", "values": {"largest_longitudinal_e_C_per_m2": 0.27, "largest_longitudinal_d_pC_per_N": 3.8, "largest_shear_d_pC_per_N": 8.9, "size_of_hydrostatic_d_pC_per_N": 1.5, "largest_longitudinal_g_mV_m_per_N": 19.9, "largest_thickness_coupling_k2_percent": 0.3, "largest_shear_thickness_coupling_k2_percent": 1.1, "largest_clamped_film_e31f_C_per_m2": 0.23, "largest_harvesting_figure_GPa": 0.28, "e_C_per_m2": {"e15": 0.27, "e31": 0.05, "e33": 0.15}, "d_pC_per_N": {"d15": 8.9, "d31": -0.2, "d33": 1.9}, "elastic_constants_GPa": {"C11": 144, "C12": 49.1, "C13": 50.7, "C33": 88.5, "C44": 30.9, "C66": 43.7}}, "structure": {"cell": {"a": 4.154, "c": 9.546}, "sites": [["Ag", "2c", 0.5, 0, 0], ["La", "1a", 0, 0, 0.3389], ["La", "1b", 0.5, 0.5, 0.589], ["O", "2c", 0.5, 0, 0.4658], ["Te", "1a", 0, 0, 0.7891], ["S", "1b", 0.5, 0.5, 0.1791]], "relaxed_in": "r²SCAN", "starting_structure": "a calculated one from the Open Quantum Materials Database"}, "ground_state": {"method": "r²SCAN", "program": "dft", "energy_above_hull_meV_per_atom": 39, "magnetic_order": "none"}, "notes_on_the_results": {"notes": ["The longitudinal e is largest in size along any direction 48° from c, at +0.27 C/m². Of that, 0.00 comes from the electrons with the atoms held, and +0.27 from the atoms' shifts, which follow the vibration at 218 cm⁻¹ (76% S and 15% La, by kinetic energy).", "A plate's most nearly longitudinal thickness vibration has a coupling k² of up to 0.3%, with the plate's normal along (x, y, z) = (0.43, 0.43, 0.79). Along it, the static permittivity with the cell held is 20.0, and the stiffness against stretching is 107 GPa. A shear thickness vibration's k² is up to 1.1%, with the normal along any direction normal to c. Its motion is along (x, y, z) = (0.00, 0.00, 1.00) if the normal lies along x, with an e of 0.27 C/m² in size and a stiffness at zero field of 30.9 GPa. The static permittivity along that normal is 25.7.", "In a film that its substrate holds in the plane, the transverse coefficient e₃₁,f, which is the charge on its faces for a stretch in the plane, is up to 0.23 C/m² in size, with the film's normal along any direction 49° from c. With that normal, e₃₁,f is −0.23 C/m² for a stretch along (x, y, z) = (−0.65, 0.00, 0.76) if the normal lies between x and z, against −0.10 for one across that. Of the −0.23, +0.06 comes from the electrons with the atoms held, and −0.29 from the atoms' shifts, to which the vibration at 77 cm⁻¹ (60% Te, 21% Ag and 18% La, by kinetic energy) gives −0.33. The harvesting figure e₃₁,f²/ε is up to 0.28 GPa, with the normal along any direction 47° from c, where the film's relative permittivity is 21.5.", "In size, the largest longitudinal d is 3.8 pC/N, along any direction 49° from c. The largest voltage coefficient g of a plate with electrodes on its faces, which is d over the free crystal's permittivity, both along its normal, is 19.9 mV m/N, along any direction 42° from c. The largest shear coefficient of any cut is 8.9 pC/N in size, with the field along any direction normal to c, and the shear in a plane that contains the field. The hydrostatic coefficient, which is the polarisation that an equal pressure on all sides gives, is 1.5 pC/N in size. For a field along the polar axis, in whichever sense gives the larger result, the least of the three principal strain coefficients is −0.2 pC/N. That is no further from zero than its error of 0.8 pC/N, so its sign isn't settled."]}, "run_times": {"this_property": ["r²SCAN DFPT Γ-point phonons, permittivity and Born charges with their ground state (8 atoms, 100 k-points, further k-points of its own for the field's response): 62 s on 16 vCPUs (Intel Xeon).", "r²SCAN single point with Berry-phase polarisation, 5 runs (8 atoms, 256 k-points): 33 to 62 s each on 4 vCPUs (Intel Xeon), summing to 4.1 min.", "Together these used 33 vCPU-minutes."]}}